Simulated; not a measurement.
{"material": "AlN with Be on 4.17% of the cation sites and Hf on 4.17% of the cation sites, stress-free", "wanted": "its permittivity, stiffness and piezoelectric constants", "series": ["AlN with 2 X on cation sites and 2 Hf on cation sites, in a cell of 48 formula units, stress-free: the element X changes", "AlN with 2 Be on cation sites and 2 X on cation sites, in a cell of 48 formula units, stress-free: the element X changes", "AlN with n Be on cation sites and n Hf on cation sites, in a cell of 48 formula units, stress-free: the number n changes"], "method": "Plane-wave PAW DFT in our DFT code, at 0 K, in a neutral periodic cell of 48 formula units, Al44Be2Hf2N48, with a smooth cutoff centred at 570 eV (510 in HSE06). Structures were searched with the learned potential PET-MAD, and relaxed on the forces of r²SCAN+rVV10. The cations are in one fixed quasi-random arrangement. The cell's a and c are relaxed, and it keeps its hexagonal shape. Values in r²SCAN, PBEsol, LDA and HSE06 are each relaxed again in that functional, on its own lattice. Gaps are between the last filled and the first empty level on four k-points that include Γ, after a search for lower electronic states. Optical permittivities and Born charges are by perturbation theory, on k-points that our DFT code refines. The ions' harmonic response, the stiffness and the Berry phases are by finite differences on the k-point (¼, ¼, ¼), and in HSE06 on those four points.", "definitions": "Permittivities are relative and at fixed strain, stiffnesses are at fixed field, and piezoelectric constants are the proper ones. All are those of one domain, with no part from moving walls, hopping defects or a change of phase. Axis 3 is c, from a cation to the anion that it bonds along c, and the tensors are averaged about it. d33f = e33/C33 and e31f = e31 − e33·C13/C33 are a clamped film's, kt² = e33²/(e33² + ε₀·ε33·C33), and the sound speed is the longitudinal one at open circuit. The effective polar frequency is that at which one vibration with all the Born charges' strength would give the ions' part of the permittivity. The shifts are means along axis 3, for a field or a strain along it, and linearity is tested only there. Coordinations are Hoppe's effective ones.", "known_errors": ["Mean errors of r²SCAN+rVV10 against measurements at room temperature, with marks that were set beforehand: undoped wurtzites' stiffness, 5% on 15 values (mark 10%); undoped wurtzites' piezoelectric constants, 17% on 6 values (mark 20%); undoped wurtzites' static permittivity, 8% on 5 values (mark 15%); AlScN's stiffness, 5% on 14 values (mark 10%) and 8% on 6 changes with doping (mark 50%); AlScN's piezoelectric constants e, 10% on 11 values (mark 20%) and 22% on 2 changes with doping (mark 50%); AlScN's piezoelectric constants d, 13% on 7 values (mark 30%); d33 in wurtzite alloys other than AlScN, 57% on 4 values (mark 30%), which misses; their gain in d33, 37% on 6 changes with doping (mark 50%); AlN alloys' coupling, 36% on 7 values (mark 30%) and 65% on 2 changes with doping (mark 50%), which misses; AlN alloys' sound speed, 6% on 5 values (mark 7%) and 20% on 3 changes with doping (mark 50%); AlN alloys' static permittivity, 19% on 8 values (mark 20%); wurtzites' optical permittivity, 12% on 11 values (mark 10%) and 37% on 5 changes with doping (mark 50%), which misses.", "For AlN and its alloys alone, the sizes were off by these amounts: static permittivity −35 to +15% (9 values); constants e −13 to +24% (14 values); constants d −22 to +28% (9 values); coupling −4 to +94% (7 values); stiffness −16 to +14% (19 values); optical permittivity −6 to −3% (3 values).", "Most alloys' measured values are films' or resonators', and laboratories differ by up to about half, so that error may not all be the method's. Strained films, GaN's piezoelectric constants and hosts other than AlN, GaN and ZnO weren't checked against measurements.", "Against denser k-meshes, in three alloys, the semilocal permittivities, stiffnesses and e33 moved by 0.2% at most, and the shears' e by under 2%.", "In 8 polar cells VASP, along our DFT code's patterns of shifts, differed on average by 12.6% in the ions' part of ε33, 1.2% in e33 and 0.3% in C33.", "In 12 nitride alloys, the standard deviation between two or three quasi-random arrangements was 0 to 8% in e33, 1 to 12% in d33f and 0 to 5% in ε33."], "phases": {"wurtzite": {"static_permittivity_33": {"r²SCAN+rVV10": 9.84, "r²SCAN": 9.86, "PBEsol": 10.51, "LDA": 10.24, "HSE06": 9.85}, "static_permittivity_11": {"r²SCAN+rVV10": 8.19, "r²SCAN": 8.22, "PBEsol": 8.69, "LDA": 8.48, "HSE06": 8.16}, "optical_permittivity_33": {"r²SCAN+rVV10": 4.56, "r²SCAN": 4.54, "PBEsol": 4.97, "LDA": 4.88, "HSE06": 4.46}, "optical_permittivity_11": {"r²SCAN+rVV10": 4.34, "r²SCAN": 4.33, "PBEsol": 4.71, "LDA": 4.63, "HSE06": 4.26}, "e33_C_per_m2": {"r²SCAN+rVV10": 1.64, "r²SCAN": 1.58, "PBEsol": 1.72, "LDA": 1.79, "HSE06": 1.67}, "e31_C_per_m2": {"r²SCAN+rVV10": -0.59, "r²SCAN": -0.56, "PBEsol": -0.63, "LDA": -0.66, "HSE06": -0.59}, "e15_C_per_m2": {"r²SCAN+rVV10": -0.29, "r²SCAN": -0.27, "PBEsol": -0.32, "LDA": -0.34, "HSE06": -0.29}, "d33_pm_per_V": {"r²SCAN+rVV10": 6.2, "r²SCAN": 6.0, "PBEsol": 7.3, "LDA": 7.3, "HSE06": 6.5}, "d31_pm_per_V": {"r²SCAN+rVV10": -2.5, "r²SCAN": -2.3, "PBEsol": -2.9, "LDA": -2.9, "HSE06": -2.5}, "d15_pm_per_V": {"r²SCAN+rVV10": -2.4, "r²SCAN": -2.3, "PBEsol": -3.0, "LDA": -3.0, "HSE06": -2.5}, "d33f_pm_per_V": {"r²SCAN+rVV10": 4.62, "r²SCAN": 4.48, "PBEsol": 5.28, "LDA": 5.26, "HSE06": 4.77}, "e31f_C_per_m2": {"r²SCAN+rVV10": -1.12, "r²SCAN": -1.06, "PBEsol": -1.23, "LDA": -1.29, "HSE06": -1.14}, "thickness_coupling_kt2_percent": {"r²SCAN+rVV10": 8.0, "r²SCAN": 7.5, "PBEsol": 8.9, "LDA": 9.4, "HSE06": 8.4}, "C33_GPa": {"r²SCAN+rVV10": 354, "r²SCAN": 354, "PBEsol": 325, "LDA": 340, "HSE06": 350}, "C11_GPa": {"r²SCAN+rVV10": 388, "r²SCAN": 387, "PBEsol": 360, "LDA": 377, "HSE06": 386}, "C12_GPa": {"r²SCAN+rVV10": 140, "r²SCAN": 137, "PBEsol": 136, "LDA": 144, "HSE06": 140}, "C13_GPa": {"r²SCAN+rVV10": 114, "r²SCAN": 111, "PBEsol": 113, "LDA": 119, "HSE06": 116}, "C44_GPa": {"r²SCAN+rVV10": 117, "r²SCAN": 118, "PBEsol": 107, "LDA": 111, "HSE06": 118}, "sound_speed_along_c_km_per_s": {"r²SCAN+rVV10": 10.2, "r²SCAN": 10.19, "PBEsol": 9.86, "LDA": 9.99, "HSE06": 10.16}, "gap_eV": {"r²SCAN+rVV10": 4.52, "r²SCAN": 4.55, "PBEsol": 3.87, "LDA": 3.96, "HSE06": 5.32}, "lattice_constants_A": {"r²SCAN+rVV10": [3.116, 4.967], "r²SCAN": [3.12, 4.974], "PBEsol": [3.124, 4.975], "LDA": [3.1, 4.935], "HSE06": [3.118, 4.962]}, "what_explains_them_in_r²SCAN+rVV10": {"c_over_a": 1.594, "mean_u": 0.3826, "least_and_most_buckling_of_a_column_A": [0.48, 0.64], "volume_per_cation_site_A3": 20.88, "density_g_per_cm3": 3.702, "by_element": {"Al": {"coordination": 4.0, "bond_A": 1.89, "bader_charge_e": 2.5, "born_charge_11_33_e": [2.55, 2.71], "shift_against_N_pm_per_MV_per_cm": 0.22, "shift_against_N_pm_per_percent_of_strain": 0.95}, "Be": {"coordination": 3.9, "bond_A": 1.834, "bader_charge_e": 1.73, "born_charge_11_33_e": [1.83, 1.85], "shift_against_N_pm_per_MV_per_cm": 0.25, "shift_against_N_pm_per_percent_of_strain": 0.23}, "Hf": {"coordination": 4.0, "bond_A": 2.027, "bader_charge_e": 2.33, "born_charge_11_33_e": [3.37, 3.9], "shift_against_N_pm_per_MV_per_cm": 0.31, "shift_against_N_pm_per_percent_of_strain": 2.22}, "N": {"coordination": 4.0, "bond_A": 1.892, "bader_charge_e": -2.46, "born_charge_11_33_e": [-2.55, -2.72]}}, "effective_polar_frequency_11_33_per_cm": [658, 598], "ions'_part_of_the_permittivity_33": {"linear": 5.28, "between fields of ±1 MV/cm": 5.28}, "with_the_ions_clamped": {"e33_C_per_m2": -0.47, "C33_GPa": 462}, "ions'_part_of_e33_C_per_m2": {"linear": 2.1, "between strains of ±0.5%": 2.1}}}}, "changes": {"from": "AlN, stress-free", "the wurtzite phase's static permittivity along c": {"r²SCAN+rVV10": 0.69, "r²SCAN": 0.69, "PBEsol": 0.72, "LDA": 0.71, "HSE06": 0.7, "methods_agree_on_the_sign": "yes"}, "the wurtzite phase's e33, in C/m²": {"r²SCAN+rVV10": 0.13, "r²SCAN": 0.12, "PBEsol": 0.13, "LDA": 0.15, "HSE06": 0.14, "methods_agree_on_the_sign": "yes"}, "the wurtzite phase's d33 with its plane clamped, in pm/V": {"r²SCAN+rVV10": 0.7, "r²SCAN": 0.67, "PBEsol": 0.8, "LDA": 0.83, "HSE06": 0.75, "methods_agree_on_the_sign": "yes"}, "the wurtzite phase's thickness coupling kt², in %": {"r²SCAN+rVV10": 1.2, "r²SCAN": 1.1, "PBEsol": 1.3, "LDA": 1.5, "HSE06": 1.3, "methods_agree_on_the_sign": "yes"}, "the wurtzite phase's C33, in GPa": {"r²SCAN+rVV10": -30, "r²SCAN": -30, "PBEsol": -29, "LDA": -31, "HSE06": -31, "methods_agree_on_the_sign": "yes"}}, "r²SCAN+rVV10_structure_of_the_wurtzite_phase": {"cell_A": [[9.348, 0.0, 0.0], [0.0, 10.794, 0.0], [0.0, 0.0, 9.934]], "fractional_positions": {"Al": "0.0013 0.0004 0.9991; 0.1675 0.2482 0.9993; 0.0013 0.1659 0.2501; 0.1641 0.4143 0.2452; 0.0028 0.9998 0.5005; 0.1664 0.2418 0.5007; 0.9998 0.1664 0.7498; 0.1662 0.4146 0.7546; 0.9992 0.5001 0.9997; 0.1657 0.7522 0.9994; 0.0051 0.6674 0.2516; 0.1686 0.9198 0.2543; 0.9965 0.4995 0.5019; 0.1664 0.7587 0.5013; 0.0012 0.6665 0.7498; 0.1697 0.9196 0.7462; 0.3324 0.0016 0.9980; 0.4985 0.2492 0.9950; 0.3326 0.1645 0.2540; 0.5008 0.4078 0.2440; 0.5012 0.2424 0.5041; 0.3353 0.1676 0.7456; 0.3356 0.4984 0.9967; 0.4964 0.7547 0.9943; 0.3283 0.6702 0.2458; 0.4948 0.9243 0.2551; 0.4978 0.7602 0.5053; 0.3330 0.6672 0.7543; 0.4972 0.9215 0.7463; 0.6660 0.0007 0.9991; 0.8337 0.2487 0.9993; 0.6664 0.1654 0.2493; 0.8360 0.4113 0.2504; 0.6648 0.0003 0.5004; 0.8335 0.2482 0.5005; 0.6646 0.1698 0.7496; 0.8312 0.4154 0.7503; 0.6647 0.4942 0.9900; 0.8371 0.7525 0.9944; 0.8364 0.9219 0.2511; 0.6695 0.4949 0.5098; 0.8355 0.7517 0.5053; 0.6642 0.6641 0.7520; 0.8326 0.9188 0.7499", "Be": "0.3326 0.0025 0.5048; 0.5032 0.4116 0.7578", "Hf": "0.3363 0.4975 0.5001; 0.6659 0.6660 0.2437", "N": "0.0020 0.0012 0.1905; 0.1671 0.2491 0.1905; 0.9983 0.1651 0.4405; 0.1561 0.4100 0.4371; 0.9995 0.0000 0.6912; 0.1655 0.2506 0.6911; 0.0002 0.1665 0.9408; 0.1657 0.4163 0.9451; 0.9984 0.5012 0.1915; 0.1653 0.7525 0.1906; 0.0010 0.6670 0.4428; 0.1704 0.9216 0.4434; 0.0001 0.4995 0.6921; 0.1674 0.7500 0.6915; 0.0010 0.6663 0.9405; 0.1666 0.9170 0.9390; 0.3313 0.0017 0.1884; 0.4987 0.2446 0.1878; 0.3339 0.1636 0.4436; 0.5138 0.4084 0.4343; 0.3331 0.0020 0.6858; 0.5005 0.2558 0.6932; 0.3321 0.1666 0.9381; 0.4985 0.4148 0.9379; 0.3347 0.5002 0.1955; 0.4886 0.7585 0.1863; 0.3340 0.6775 0.4374; 0.4969 0.9216 0.4436; 0.3353 0.4987 0.7025; 0.4991 0.7509 0.6950; 0.3319 0.6671 0.9441; 0.4995 0.9192 0.9384; 0.6665 0.9985 0.1911; 0.8346 0.2474 0.1908; 0.6688 0.1652 0.4401; 0.8330 0.4163 0.4414; 0.6670 0.0017 0.6912; 0.8338 0.2498 0.6908; 0.6674 0.1666 0.9410; 0.8352 0.4153 0.9406; 0.6678 0.4870 0.1837; 0.8452 0.7562 0.1871; 0.6649 0.6658 0.4502; 0.8335 0.9157 0.4419; 0.6620 0.4973 0.6979; 0.8323 0.7496 0.6951; 0.6662 0.6670 0.9485; 0.8335 0.9182 0.9407"}}, "run_times": ["one phase's search with PET-MAD, and its r²SCAN+rVV10 relaxations in our DFT code, 2 runs (96 atoms): 227 to 245 s each on 8 vCPUs (Intel Xeon).", "r²SCAN+rVV10 relaxations and responses to fields and strains, for 1 phase, in our DFT code (96 atoms): 645 s on 16 vCPUs (AMD EPYC).", "the phases relaxed again in r²SCAN, in our DFT code, with steps from PET-MAD (96 atoms): 49 s on 8 vCPUs (AMD EPYC).", "r²SCAN relaxations and responses to fields and strains, for 1 phase, in our DFT code (96 atoms): 292 s on 16 vCPUs (AMD EPYC).", "the phases relaxed again in PBEsol, in our DFT code, with steps from PET-MAD (96 atoms): 47 s on 8 vCPUs (Intel Xeon).", "PBEsol relaxations and responses to fields and strains, for 1 phase, in our DFT code (96 atoms): 279 s on 16 vCPUs (Intel Xeon).", "the phases relaxed again in LDA, in our DFT code, with steps from PET-MAD (96 atoms): 69 s on 8 vCPUs (Intel Xeon).", "LDA relaxations and responses to fields and strains, for 1 phase, in our DFT code (96 atoms): 399 s on 16 vCPUs (Intel Xeon).", "HSE06 relaxations and responses to fields and strains, for 1 phase, in our DFT code (96 atoms): 3,574 s on 16 vCPUs (AMD EPYC)."]}